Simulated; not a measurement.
{"formula": "La3CuSiS7", "space_group": "P6_3", "property": "point defect", "of": {"defect": "Zr on La's site"}, "method": {"name": "HSE06 supercell at one k-point, with the atoms held where r²SCAN left them after a search in PBEsol, and corrected for its size", "program": "VASP 6.6.1, with our DFT code for the band gap and the permittivities, and pydefect 0.10.1 for the correction", "known_error": "Twenty donors' levels were 0.13 eV from measured ones on average, but the eight deeper than 0.1 eV were 0.3 off and the worst 1.2."}, "notes": ["Charges from +1 to −1 were calculated, in a supercell of 48 atoms whose images lie 10.4 Å apart. There, at one mean-value k-point, away from Γ, VASP relaxed twelve defect structures with PBEsol, and then, with r²SCAN, the best at each charge that the defect held. A relaxation stops, often at its first step in the second functional, once it is predicted to gain under 4 meV more in the first or 8 meV in the second, and that gain is counted. One that runs out of steps may have up to 50 meV left. The size correction (after Kumagai and Oba) uses a static permittivity of 14.1 to 15.8 by axis.", "VASP then ran HSE06 on four of the defect's structures and on the perfect cell, with the atoms held. Those are the states that were stable in r²SCAN or might become so, with any other spin that lay lowest in PBEsol but that neither of the two could hold, and the hybrid hasn't tested any other charge. The valence-band top is the perfect cell's highest level, moved by r²SCAN's step from its k-point to the true top, and the gap of 2.7 eV is HSE06's by our DFT code.", "Where Zr has a partly filled d or f shell, its levels are less sure, since its structures and spins come from semilocal functionals, and a hybrid too can misplace such a shell. Much of the conduction-band bottom lies on La, whose 4f levels r²SCAN misplaces, so the defect's levels are less sure than usual.", "Only the nearest neighbours are listed, so longer bonds may be left out.", "The remaining notes are on the crystal's structure and ground state.", "r²SCAN puts Cu's and Ag's filled d levels too high, so such a compound's gap is typically 0.6 to 1.1 eV too narrow, and can close."], "caution": "Some of these results are doubtful; see the notes after them.", "values": {"host_band_gap_eV": 2.67, "stable_charges": [1, 0], "further_charges_may_be_stable": true, "transition_levels": [{"charges": "+1/0", "above_valence_band_eV": 2.01, "below_conduction_band_eV": 0.66}]}, "structure": {"cell": {"a": 10.358, "c": 5.851}, "sites": [["La", "6c", 0.1233, 0.3568, 0], ["Cu", "2a", 0, 0, 0.0223], ["Si", "2b", "1/3", "2/3", 0.4138], ["S", "2b", "1/3", "2/3", 0.7732], ["S", "6c", 0.0843, 0.2466, 0.5135], ["S", "6c", 0.1161, 0.5899, 0.2752]], "relaxed_in": "r²SCAN", "starting_structure": "a calculated one from the Materials Project"}, "ground_state": {"method": "r²SCAN", "program": "our DFT code", "energy_above_hull_meV_per_atom": 0, "magnetic_order": "none"}, "notes_on_the_results": {"notes": ["As the Fermi level rises through the gap, the defect's charge goes from +1 to 0. (+1/0) lies 2.01 eV above the valence-band top and 0.66 eV below the conduction-band bottom. No negative state was found to be stable in the gap (but no starting structure put a second electron into the first one's distortion).", "Counting from the valence-band top, the study from r²SCAN's energies, in the same gap, has (+1/0) at 1.99 eV. That study's energy at a charge of 0 isn't plain r²SCAN's, whose self-interaction tends to spread a carrier. The trapped electron's energy is taken from its orbital, as calculated in the same structure without that carrier.", "At a charge of +1, it has 8 S at 2.58 to 3.14 Å and 1 Cu at 3.00 Å, where La had 8 S at 2.88 to 3.17 Å and 1 Cu at 3.25 Å. At a charge of 0, with one unpaired electron and 88% of the atoms' spin on one Zr, it has 8 S at 2.70 to 3.08 Å and 1 Cu at 3.13 Å, where La had 8 S at 2.88 to 3.17 Å and 1 Cu at 3.25 Å.", "With self-interaction taken out, the study in r²SCAN traps an electron 0.69 eV from the conduction-band bottom, at a charge of 0. Methods can differ by half an eV or more on such a carrier, even on one structure.", "HSE06 often makes so wide a gap too narrow, by a few tenths of an eV or, in the widest, by over 2 eV, so levels may lie further from one edge or both than is given, and one just inside the true gap may be missed."]}, "run_times": {"this_property": ["Our DFT code, r²SCAN single point (24 atoms, 36 k-points): 25 s on 4 vCPUs (AMD EPYC).", "Our DFT code, HSE06 single point with band energies (24 atoms, 36 k-points, bands at 2 k-points): 3.6 min on 32 vCPUs (AMD EPYC).", "Our DFT code, r²SCAN single point with band energies (24 atoms, 45 k-points, bands at 4 k-points): 33 s on 4 vCPUs (AMD EPYC).", "Our DFT code, r²SCAN DFPT Γ-point phonons, permittivity and Born charges with their ground state (24 atoms, 45 k-points, further k-points of its own for the field's response): 2.7 min on 16 vCPUs (AMD EPYC).", "pydefect, finite-size charge corrections, 19 runs: 1 to 4 s each on 4 vCPUs, summing to 43 s.", "Its runs, timed or not, include those on the perfect crystal, and the semilocal search for the defect's structures."]}}